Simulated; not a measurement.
{"material": "amorphous Sb₃₅Ag₁₅Se₅₀", "nominal_atomic_percent": {"Ag": 15.0, "Sb": 35.0, "Se": 50.0}, "how_its_cells_were_made": "The learned potential PET-MAD-S 1.6 cooled 6 melts of about 100 atoms (starting temperature 1100 K) at 8.6 to 8.9 K/ps, under 1 GPa and with its pressure corrected to DFT's, to 45% of their starting temperature, and then to 300 K in a few ps. VASP, in r²SCAN+rVV10 without spin, then relaxed each glass's atoms and volume at 0 K. The melts were cooled under a load, which was chosen to bring six trial glasses near their measured densities. So fast a quench leaves more disorder than a real glass has, and the composition may really crystallise or unmix.", "cell": "Number 6 of 6. One cell's values scatter about the glass's.", "atoms_in_the_cell": {"Ag": 15, "Sb": 35, "Se": 50}, "structure": {"method": "A learned potential's quench, last relaxed in r²SCAN+rVV10 by our DFT code.", "cubic_cell_side_angstrom": 14.094, "positions_angstrom": {"Ag": [[8.42, 11.31, 7.74], [6.71, 13.85, 9.38], [12.25, 3.96, 0.92], [1.53, 7.44, 0.76], [2.29, 12.64, 5.45], [10.83, 8.38, 6.81], [0.73, 10.44, 1.64], [6.63, 2.18, 7.73], [1.56, 9.47, 8.46], [8.27, 4.11, 6.39], [0.31, 0.88, 9.53], [1.01, 6.86, 7.35], [10.72, 10.23, 12.88], [7.49, 12.58, 12.84], [13.07, 8.01, 2.35]], "Sb": [[8.84, 2.25, 9.43], [2.05, 9.06, 4.45], [3.07, 1.01, 7.88], [12.78, 6.17, 9.92], [9.54, 7.34, 3.21], [10.1, 6.82, 12.8], [4.86, 10.23, 3.39], [0.63, 4.33, 13.38], [2.12, 2.3, 1.7], [5.96, 7.33, 0.73], [4.6, 11.28, 7.28], [4.5, 11.06, 13.39], [3.93, 1.37, 11.54], [5.54, 8.83, 10.71], [6.77, 3.37, 13.79], [9.54, 3.75, 3.7], [3.18, 5.1, 5.35], [13.67, 3.46, 6.38], [10.38, 12.78, 4.59], [11.82, 13.09, 12.48], [8.59, 14.05, 2.62], [11.18, 10.98, 9.95], [5.69, 3.42, 3.52], [2.25, 7.22, 11.63], [9.64, 2.17, 12.28], [6.32, 7.56, 6.21], [13.3, 9.77, 13.48], [3.13, 4.96, 0.8], [8.11, 9.38, 0.79], [11.85, 11.29, 1.63], [2.12, 13.35, 2.02], [7.22, 5.34, 9.52], [12.33, 0.83, 3.97], [10.78, 0.43, 8.31], [13.74, 10.11, 5.7]], "Se": [[11.05, 10.87, 7.42], [10.96, 2.49, 5.5], [3.13, 13.23, 13.68], [13.01, 7.19, 13.86], [3.2, 9.61, 1.04], [10.65, 7.65, 10.43], [11.23, 9.11, 3.86], [13.34, 12.43, 10.38], [6.53, 10.69, 5.66], [13.37, 13.16, 0.46], [9.47, 13.06, 10.18], [8.17, 10.08, 12.39], [7.66, 5.92, 11.98], [6.25, 11.05, 9.31], [0.87, 11.71, 7.34], [6.69, 11.32, 1.78], [7.24, 1.98, 5.05], [1.51, 4.75, 10.97], [11.41, 5.51, 3.08], [6.45, 0.59, 11.83], [0.23, 8.38, 10.41], [11.14, 4.38, 12.63], [1.12, 6.88, 3.41], [5.32, 13.83, 7.11], [5.6, 7.62, 3.28], [0.01, 3.35, 2.68], [9.63, 4.61, 8.63], [7.6, 5.35, 1.25], [4.03, 6.94, 9.73], [4.04, 13.13, 3.67], [8.92, 13.77, 6.54], [9.57, 12.97, 0.48], [0.06, 0.85, 5.87], [5.68, 1.77, 1.48], [2.56, 13.66, 9.99], [1.95, 4.29, 7.46], [4.44, 2.75, 9.28], [9.95, 2.09, 1.76], [3.2, 10.13, 11.28], [1.16, 1.81, 13.33], [12.57, 6.52, 7.37], [13.87, 11.84, 3.71], [12.08, 1.48, 11.81], [12.97, 2.86, 8.79], [3.14, 8.16, 6.65], [7.41, 7.82, 8.7], [4.52, 4.29, 12.79], [5.54, 5.03, 6.59], [8.89, 6.86, 5.73], [3.44, 2.56, 4.53]]}}, "density": {"method": "The volume that VASP's r²SCAN+rVV10 gave after the learned potential's quench.", "known_error": "It was about 4% under the measured density in 32 chalcogenide glasses and films.", "g_per_cm3": 5.83}, "thermal_conductivity": {"method": "Calculated by the harmonic theory of Allen and Feldman, in r²SCAN+rVV10 without spin, by our plane-wave PAW DFT code. That relaxed the cell's atoms again at its volume, to 0.003 eV/Å, and found its force constants by perturbation theory, at 420 eV and Γ. They were interpolated to 4×4×4 wavevectors. The long-ranged forces of the Born charges are left out in this cell, where the filled and empty levels at that k-point, which may be a defect's, lie within 0.5 eV, and the levels there are smeared by 0.05 eV. A mode's diffusivity sums its couplings to the others by the heat flux, and we gave that sum's delta function a Gaussian's standard deviation of 0.32 meV, which is four spacings of the lower half of the modes. The modes have Bose–Einstein statistics, and the structure is frozen at every temperature. Anharmonicity, the long free paths of sound waves, any electrons' heat and a film's interfaces are left out.", "known_error": "It usually reads low, and it failed its check on changes. For about 35 chalcogenide glasses and films at room temperature, it gave a median of about 0.75 of the measured value, and 0.6 to 1.15 for eight in ten. Most bulk selenides read about 0.7, as did Ge₂Sb₂Te₅, the best-measured film, while one laboratory's films and two Te-rich glasses mostly read high. It followed the changes among bulk Ge–Ga–Se glasses, but among like tellurides it did worse than assuming none. Other temperatures are unchecked, and many such glasses soften or crystallise below 600 K.", "at_300_k_w_per_m_k": 0.173, "along_x_y_and_z_at_300_k_w_per_m_k": [0.172, 0.175, 0.172], "by_temperature_w_per_m_k": {"100 K": 0.158, "150 K": 0.167, "200 K": 0.17, "250 K": 0.172, "300 K": 0.173, "400 K": 0.174, "500 K": 0.175, "600 K": 0.175}}, "run_times": ["r²SCAN+rVV10 relaxation, perturbation theory and Allen–Feldman sums in our DFT code (100 atoms): 3,897 s on 16 vCPUs (AMD EPYC)."]}